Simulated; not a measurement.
{"formula": "CdO", "space_group": "R3m", "property": "Seebeck coefficient against doping and temperature", "of": {"carriers": "electrons"}, "method": {"name": "Boltzmann equation at a constant relaxation time, on HSE06's bands with spin–orbit coupling", "program": "The DFT code and BoltzTraP2 26.3.1", "known_error": "In our tests on five undoped semimetals at 300 K, it had the wrong sign in two, and missed the measured coefficients by 8 to 79 μV/K, while it gave another, Fe₂VAl, a false gap of about 1 eV. In later tests with the DFT code on ScAs and WSi₂, whose bands overlap by over 1 eV, it had the right signs, and missed their small coefficients by up to 7 μV/K. In our tests on 16 doped crystals with gaps under 1 eV in r²SCAN, it missed 66 measured coefficients by 20 μV/K in the median, and nine in ten by under 70. Our tests had bands that were fitted to HSE06's levels at fewer k-points. Our checks add no k-points between the lines that a note describes, so a value can occasionally be off by several times what they show, above all where many bands cross near an edge, as in a supercell."}, "notes": ["Each mass is that of one parabolic band with as many electrons and the same conductivity or Seebeck coefficient.", "The values without an axis are for grains of all orientations side by side.", "While one sign of carrier conducts, the coefficient depends on how the relaxation time changes with energy, and not on its length. The second set of values has scattering in proportion to the density of states, which in doped crystals missed measurements by more, nearly always falling short, and sometimes had the wrong sign.", "The highest power factor is sought among the dopings of 10¹⁷ to 10²¹ per cm³ that give the coefficient the carriers' own sign, and leave the Fermi level within 0.5 eV of the gap.", "Doping only moves the Fermi level in the static crystal's bands, which is crude at 10²¹ per cm³. Phonon drag and polarons are left out, and whether the crystal can be so doped or so heated isn't calculated.", "The remaining notes are on the crystal's structure and ground state.", "The gap of an oxide of Zn, Cd, In or tetravalent Sn in r²SCAN is often half the real one."], "structure": {"cell": {"a": 3.618, "c": 25.872}, "sites": [["Cd", "3a", 0, 0, 0], ["Cd", "3a", 0, 0, 0.2219], ["Cd", "3a", 0, 0, 0.4441], ["O", "3a", 0, 0, 0.0852], ["O", "3a", 0, 0, 0.3075], ["O", "3a", 0, 0, 0.5293]], "relaxed_in": "r²SCAN", "starting_structure": "a calculated one from the Alexandria database"}, "values": {"net_doping_per_cm3": [1e+18, 1e+19, 1e+20, 1e+21], "seebeck_coefficient_microvolt_per_K": {"300 K": [-262, -100, -28, null], "600 K": [-355, -172, -56, null], "900 K": [-410, -223, -83, null]}, "seebeck_coefficient_with_scattering_by_density_of_states_microvolt_per_K": {"300 K": [-214, null, -10, null], "600 K": [-298, -120, -21, null], "900 K": [-350, -164, -36, null]}, "seebeck_coefficient_by_axis_microvolt_per_K": {"a": {"300 K": [-262, -100, -28, null], "600 K": [-354, -172, -56, null], "900 K": [-410, -223, -83, null]}, "c": {"300 K": [null, null, -28, null], "600 K": [-355, -173, -57, null], "900 K": [-411, -224, -84, null]}}, "conductivity_over_relaxation_time_1e18_per_ohm_m_s": {"300 K": [0.16, 1.5, 11, null], "600 K": [0.15, 1.4, 11, null], "900 K": [0.14, 1.3, 11, null]}, "conductivity_over_relaxation_time_by_axis_1e18_per_ohm_m_s": {"a": {"300 K": [0.17, 1.5, 11, null], "600 K": [0.15, 1.4, 11, null], "900 K": [0.14, 1.4, 11, null]}, "c": {"300 K": [null, 1.5, 11, null], "600 K": [0.14, 1.4, 11, null], "900 K": [0.14, 1.3, 11, null]}}, "undoped_seebeck_coefficient_microvolt_per_K": {"600 K": -720, "900 K": -474}, "undoped_seebeck_coefficient_with_scattering_by_density_of_states_microvolt_per_K": {"600 K": -853, "900 K": -554}, "undoped_seebeck_coefficient_by_axis_microvolt_per_K": {"a": {"600 K": -701, "900 K": -460}, "c": {"600 K": -762, "900 K": -504}}, "undoped_conductivity_over_relaxation_time_1e18_per_ohm_m_s": {"600 K": 0.00025, "900 K": 0.014}, "undoped_conductivity_over_relaxation_time_by_axis_1e18_per_ohm_m_s": {"a": {"600 K": 0.00025, "900 K": 0.014}, "c": {"600 K": 0.00024, "900 K": 0.013}}, "undoped_carriers_of_each_sign_per_cm3": {"600 K": 1500000000000000.0, "900 K": 9.1e+16}, "fermi_level_above_the_conduction_band_bottom_eV": {"300 K": [-0.01, 0.09, 0.38, null], "600 K": [-0.08, 0.07, 0.37, null], "900 K": [-0.17, 0.02, 0.36, null]}, "conductivity_mass_in_electron_masses": {"300 K": [0.17, 0.19, 0.25, null], "600 K": [0.19, 0.2, 0.26, null], "900 K": [0.2, 0.21, 0.26, null]}, "seebeck_mass_in_electron_masses": {"300 K": [0.16, 0.17, 0.2, null], "600 K": [0.17, 0.17, 0.2, null], "900 K": [0.18, 0.18, 0.21, null]}, "highest_power_factor_over_relaxation_time_1e10_W_per_m_K2_s": {"300 K": 1.6, "600 K": 4.4, "900 K": 8.0}, "doping_at_that_power_factor_per_cm3": {"300 K": 6e+18, "600 K": 2e+19, "900 K": 4e+19}, "seebeck_coefficient_at_that_power_factor_microvolt_per_K": {"300 K": -134, "600 K": -134, "900 K": -131}, "gap_of_these_bands_eV": 1.05}, "ground_state": {"method": "r²SCAN", "program": "dft", "energy_above_hull_meV_per_atom": 84, "magnetic_order": "none"}, "notes_on_the_results": {"notes": ["HSE06's levels were calculated at every k-point. A rough fit to them, from r²SCAN's bands, served only to choose the first of those k-points.", "The bands have a gap of 1.05 eV, against a gap of 0.10 eV in r²SCAN with spin–orbit coupling.", "Within 0.3 eV of their bottom, the conduction bands have minima at Γ (one valley).", "The sums count the calculated bands' states within 1.2 eV of the band edges, with BoltzTraP2's limit on the Fermi function's argument (fd._FD_XMAX) set to 60. For the second set, our script finds the mean squared velocity at each energy in bins of 0.005 meV, on up to eight randomly shifted k-meshes.", "BoltzTraP2 interpolated the bands from 261 k-points that symmetry leaves distinct, and misses further points near the edges by about 1 meV. The crystal's lattice planes lie up to 8.6 Å apart, so each k-point near a band edge was put on a line of 12 across the zone, at right angles to those planes. As a check, the sums were repeated with lines of half as many, and with a Fourier series that is smoother from one line to the next, each time with other random shifts. That changes the given tables of Seebeck coefficients and conductivities by 5% or less, with a coefficient's size taken as at least 86 μV/K and at most 500. Any that it changes by over 5%, or doesn't give, is null, as is an axis's coefficient wherever its conductivity is. So is any mass or power factor that rests on one, or itself changes by over 10%, or whose best doping isn't settled.", "The undoped values hang on the gap, and the coefficient above all on the assumption that electrons and holes have the same relaxation time. At 600 and 900 K they hold only for a perfect crystal, since a real one's defects can outnumber so few carriers. At 300 K so few carriers cross the gap that they aren't given.", "A Seebeck coefficient is also null where the Fermi level would lie over 0.5 eV beyond the gap, which wasn't calculated.", "The remaining notes are on the crystal's structure and ground state.", "The crystal lies 84 meV per atom above another structure of this formula, a measured one (COD 9006671) in space group Fm-3m."]}, "run_times": {"this_property": ["r²SCAN+SOC single point with band energies, 2 runs (6 atoms, 242 k-points): 6 s (bands at 36 k-points) and 10 s (bands at 49 k-points) on 16 vCPUs (AMD EPYC).", "r²SCAN+SOC single point with band energies, 4 runs (6 atoms, 242 k-points): from 19 s (bands at 3 k-points) to 22 s (bands at 9 k-points) on 4 vCPUs (Intel Xeon), summing to 84 s.", "Gaussian-process model of a hybrid's correction to the bands, 4 runs: 1 to 2 s each on 4 vCPUs (AMD EPYC), summing to 6 s.", "HSE06+SOC single point with band energies, 3 runs (6 atoms, 50 k-points, light settings): from 57 s to 61 s (both of those: bands at 19 k-points) on 16 vCPUs (AMD EPYC), summing to 2.9 min.", "HSE06+SOC single point with band energies, 3 runs (6 atoms, 50 k-points, light settings): from 91 s (bands at 7 k-points) to 12 min (bands at 174 k-points) on 16 vCPUs (Intel Xeon), summing to 24 min.", "BoltzTraP2, band interpolation and Boltzmann transport, 3 runs (6 atoms, 16 bands): from 31 s to 65 s (both of those: 261 irreducible k-points) on 4 vCPUs (AMD EPYC), summing to 2.6 min.", "BoltzTraP2, band interpolation and search for valleys (6 atoms, 16 bands, 87 irreducible k-points): 33 s on 4 vCPUs (AMD EPYC).", "Together these used 7.6 vCPU-hours."]}}